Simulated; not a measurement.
{"formula": "La2PtCu3Ga4", "space_group": "P-4m2", "property": "optical response and colour of a metal", "method": {"name": "r²SCAN", "program": "dft", "known_error": "In our tests on 21 metals, its reflectance near 633 nm missed the measured one by 4 percentage points in the median, but by 19 to 28 in copper, TiN and AuAl₂, and in an earlier test by 38 in VN."}, "notes": ["The spectrum is that of independent particles, without local fields or spin–orbit coupling. The free electrons' damping isn't calculated, but taken as 0.1 eV. The transitions between bands are smeared by 0.1 eV, and their lifetimes, which would smooth peaks and dips, are left out.", "A reflectance is a flat surface's at normal incidence, and the colour is that of its mirror reflection in daylight. They and ε are means over polarisations. The film is free-standing and has that mean ε, and the sunlight is AM1.5G. The sphere is far smaller than the wavelength, and a value for a range is a mean over photon energy.", "r²SCAN puts the filled d bands of Cu too high, so any transitions from them begin too low, in a true metal by some tenths of an eV. r²SCAN misplaces the f levels of La, so the transitions from or to them are unreliable.", "The lowest plasmon is taken as the first energy at which ε₁ rises through zero with an ε₂ under 2, or under 5 if that zero is sharp. The strongest peak of energy loss can lie far higher. Over 8 eV ε₁ often grazes zero, so the plasmon can be many eV wide, and another zero could have counted. Its energy hasn't been tested against measurement."], "values": {"unscreened_plasma_energy_of_free_electrons_eV": 4.38, "least_unscreened_plasma_energy_over_polarisations_eV": 3.28, "polarisation_of_plasmon_and_onset": "across c", "lowest_plasmon_eV": 13.4, "interband_onset_eV": null, "reflectance_percent": {"450 nm": 50, "550 nm": 56, "633 nm": 62, "650 nm": 62}, "permittivity_at_633_nm": {"ε1": -7.5, "ε2": 16}, "interband_ε2": {"0.5 eV": 101, "0.75 eV": 47, "1 eV": 32, "1.25 eV": 23, "1.5 eV": 20, "2 eV": 15, "3 eV": 6.8, "5 eV": 9.1}, "plasmonic_quality_−ε1/ε2_at_633_nm": 0.46, "colour_CIELAB": {"L*": 80, "a*": 1, "b*": 7, "C*": 8}, "sunlight_absorbed_by_an_opaque_piece_percent": 36, "daylight_through_a_10_nm_film_percent": 32, "width_of_hyperbolic_range_eV": 0.0, "absorption_of_a_small_sphere_in_water_um2_per_um3": {"400 to 700 nm": 25, "700 to 1350 nm": 5.2}, "mean_interband_ε2_from_800_to_2500_nm": 38}, "structure": {"cell": {"a": 4.283, "c": 10.14}, "sites": [["La", "2g", 0, 0.5, 0.2517], ["Pt", "1a", 0, 0, 0], ["Cu", "1b", 0.5, 0.5, 0], ["Cu", "2g", 0, 0.5, 0.6268], ["Ga", "1c", 0.5, 0.5, 0.5], ["Ga", "1d", 0, 0, 0.5], ["Ga", "2g", 0, 0.5, 0.8697]], "relaxed_in": "r²SCAN", "starting_structure": "a calculated one from the Alexandria database"}, "ground_state": {"method": "r²SCAN", "program": "dft", "energy_above_hull_meV_per_atom": 33, "magnetic_order": "none"}, "notes_on_the_results": {"notes": ["The free electrons' plasma energy is 4.38 eV (4.8 across c and 3.3 along c). The plasmon is given for light polarised across c, where the crystal conducts best. That polarisation's ε₁ first rises through zero at 3.28 eV, but with an ε₂ of 6.2 that is too damped to count as a plasmon. The lowest zero that is sharp, or has little loss, is the plasmon at 13.40 eV.", "Up to 8 eV, the mean ε₂ of the transitions between bands has a local peak of 9.3 at 3.8 eV. For light polarised across c, the ε₂ of the transitions between bands is already over 1 at 0.3 eV, the lowest energy that is looked at, so no onset is given. A clear window, in which it stays under 1 just above the plasmon, is looked for only where the plasmon lies under 5 eV.", "Between 0.5 and 5 eV, a small sphere of it in water absorbs with its most prominent peak at 3.08 eV, where its cross-section for each volume is 42 μm² per μm³ and ε is −2.4 + 6.2i for the polarisation that absorbs most. By 5 eV that cross-section has risen further, to 55. The sphere's plasmon needs ε₁ near −3.5 and a small ε₂.", "From 2.37 eV to 3.27 eV, ε₁ is negative for one polarisation and positive for another, and that is the widest of several such stretches. But to count as hyperbolic it has to be larger in size than ε₂ in both, and no such range is 0.05 eV wide. Within that stretch it comes nearest at 3.07 eV, where ε is −2.5 + 6.3i across c and 3.1 + 7.7i along c."]}, "run_times": {"this_property": ["r²SCAN single point with independent-particle optics (10 atoms, 294 k-points, 147-point k-mesh for the optics, 162 bands, k·p interpolation between the k-points): 2.3 min on 4 vCPUs (AMD EPYC)."]}}